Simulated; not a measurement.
{"formula": "BaMg2", "space_group": "P6_3/mmc", "property": "electric field gradients and quadrupole couplings", "method": {"name": "r²SCAN", "program": "dft", "known_error": "In our tests on 74 crystals, 83 quadrupole couplings of various elements lay typically 10% from the measured ones, and within 25% four times in five, though small ones can be far off."}, "notes": ["The gradients are for atoms at rest. Vzz is the tensor's principal value of largest size. A coupling is the size of eQVzz/h, for the isotope's tabulated quadrupole moment Q (Stone, IAEA, INDC(NDS)-0833, 2021). A site's number counts its element's sites in the structure's order."], "caution": "Some of these results are doubtful; see the notes after them.", "values": {"sites": {"Ba": {"Vzz_1e21_V_per_m2": 1.6, "asymmetry": 0.0, "isotope": "137Ba", "quadrupole_coupling_size_MHz": 9.1, "highest_NQR_line_MHz": 4.55}, "Mg1": {"Vzz_1e21_V_per_m2": -0.41, "asymmetry": 0.0, "Vzz_axis": "along c", "isotope": "25Mg", "quadrupole_coupling_size_MHz": 1.95, "highest_NQR_line_MHz": 0.585}, "Mg2": {"Vzz_1e21_V_per_m2": 0.06, "asymmetry": 0.19, "Vzz_axis": "at right angles to c", "isotope": "25Mg", "quadrupole_coupling_size_MHz": 0.279, "highest_NQR_line_MHz": 0.083}}}, "structure": {"cell": {"a": 6.677, "c": 10.549}, "sites": [["Ba", "4f", "1/3", "2/3", 0.0556], ["Mg", "2a", 0, 0, 0], ["Mg", "6h", 0.8403, 0.6806, 0.25]], "relaxed_in": "r²SCAN", "starting_structure": "a measured one from the Crystallography Open Database"}, "ground_state": {"method": "r²SCAN", "program": "dft", "energy_above_hull_meV_per_atom": 0, "magnetic_order": "none"}, "notes_on_the_results": {"notes": ["At Mg1, a coarser mesh of k-points changes the gradient by 7%.", "At Mg2, a coarser mesh of k-points changes the gradient by 57%.", "At Ba, a coarser mesh of k-points may change the gradient by up to a quarter, or by 0.04 × 10²¹ V/m² where it is small.", "The remaining notes are on the crystal's structure and ground state.", "Learned potentials relaxed some other structures of this formula and put them higher, and DFT didn't calculate them, so one may still be lower."]}, "run_times": {"this_property": ["r²SCAN single point with electric field gradients (12 atoms, 600 k-points): 6 s on 16 vCPUs (AMD EPYC).", "r²SCAN single point with electric field gradients (12 atoms, 320 k-points): 9 s on 4 vCPUs (AMD EPYC).", "Together these used 2.2 vCPU-minutes."]}}